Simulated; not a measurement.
{"formula": "C7H12AgNO3S", "space_group": "C2", "property": "Bader charges", "method": {"name": "r²SCAN+rVV10, with Bader's analysis of the density", "program": "our DFT code", "known_error": "In our tests on over 100 crystals, our DFT code's and VASP's mean charges of an element differed by 0.01 e in the median, and by about 0.3 e at most, in perchlorates, where our DFT code's match a calculation with all the electrons."}, "notes": ["Sites are numbered by element in the order of the structure's list, and are given only where an element's atoms differ by 0.05 e or more.", "A Bader charge is not an oxidation state: in a salt it's usually smaller, and in an alloy it also counts how the atoms share the space.", "Our own script averages the atoms' charges, and gives any maximum of the density on a bond between two like atoms of a non-metal or metalloid to those atoms.", "The remaining notes are on the crystal's structure and ground state.", "r²SCAN+rVV10 puts Cu's and Ag's filled d levels too high, so such a compound's gap is typically 0.6 to 1.1 eV too narrow, and can close."], "caution": "The crystal's structure or ground state is in some doubt; see the notes after the results.", "values": {"mean_charges_e": {"Ag": 0.56, "C": 0.48, "O": -1.26, "N": -1.31, "H": 0.09, "S": 0.06}, "charges_of_unlike_sites_e": {"C1": -0.13, "C2": -0.11, "C3": -0.06, "C4": 0.03, "C5": 1.74, "C6": 1.52, "C7": 0.37, "H1": 0.04, "H2": 0.05, "H3": 0.03, "H4": 0.09, "H5": 0.01, "H6": 0.08, "H7": 0.06, "H8": 0.03, "H9": 0.07, "H10": 0.06, "H11": 0.09, "H12": 0.5}, "mean_basin_volumes_Å3": {"Ag": 21.5, "C": 7.8, "O": 17.2, "N": 13.4, "H": 6.2, "S": 19.7}}, "structure": {"cell": {"a": 15.913, "b": 4.738, "c": 14.056, "beta": 110.78}, "sites": [["Ag", "4c", 0.0384, -0.012, 0.4252], ["C", "4c", 0.016, 0.5915, 0.7874], ["C", "4c", 0.1635, 0.5748, 0.3374], ["C", "4c", 0.1618, 0.8829, 0.0045], ["C", "4c", 0.1899, 0.88, 0.3296], ["C", "4c", 0.1516, 0.2214, 0.6425], ["C", "4c", 0.1966, 1.0017, 0.1107], ["C", "4c", 0.2691, 0.9013, 0.2915], ["O", "4c", 0.1147, 0.0555, 0.6848], ["O", "4c", 0.1306, 0.2613, 0.5481], ["O", "4c", 0.1854, 0.254, 0.127], ["N", "4c", 0.2408, 0.8219, 0.1852], ["H", "4c", 0.0026, 0.7982, 0.8127], ["H", "4c", 0.0026, 0.4258, 0.834], ["H", "4c", 0.1039, 1.0066, 0.9592], ["H", "4c", 0.0859, 0.5828, 0.7924], ["H", "4c", 0.1336, 0.9962, 0.2759], ["H", "4c", 0.1642, 0.4508, 0.272], ["H", "4c", 0.1441, 0.6604, 0.0042], ["H", "4c", 0.2076, 0.982, 0.4038], ["H", "4c", 0.2092, 0.4767, 0.4067], ["H", "4c", 0.2132, 0.9027, -0.0301], ["H", "4c", 0.2073, 0.6202, 0.7012], ["H", "4c", 0.2413, 0.6131, 0.1687], ["S", "4c", 0.0524, 0.5354, 0.3443]], "relaxed_in": "r²SCAN+rVV10", "starting_structure": "a measured one from the Crystallography Open Database"}, "ground_state": {"method": "r²SCAN+rVV10", "program": "our DFT code", "energy_above_hull_meV_per_atom": 154, "magnetic_order": "none"}, "notes_on_the_results": {"notes": ["The basins leave out 5% of the cell, where the density is under 0.001 electrons per bohr³.", "The remaining notes are on the crystal's structure and ground state.", "The crystal's relaxation moved far from the starting structure.", "Its volume ends 6% smaller and its cell's c ends 9% shorter than in the measured structure from which it began. The calculation leaves out thermal and zero-point expansion."]}, "run_times": {"this_property": ["Our DFT code, r²SCAN+rVV10 single point with Bader charges (50 atoms, 108 k-points): 41 s on 16 vCPUs (AMD EPYC)."]}}